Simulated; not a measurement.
{"formula": "FeAu2ScO6", "space_group": "C2/c", "property": "refractive index and optical absorption", "method": {"name": "r²SCAN+U by independent particles, moved to HSE06's gap, without excitons, local fields, phonons or spin–orbit coupling", "program": "dft", "known_error": "We have no test on magnets, and in our tests on 54 other crystals with direct gaps over 1.2 eV, it missed the refractive index measured below the gap by 3% on average."}, "notes": ["The onsets share the error of HSE06's gap. In our tests on 44 magnetic insulators of 3d metals, HSE06 missed the measured gap, mostly an edge of absorption, by 0.7 eV on average, and was usually too wide.", "Coordinates of k are in the reciprocal axes of the conventional cell.", "The remaining notes are on the crystal's structure and ground state.", "In our tests on oxides, the gap in r²SCAN with a U missed measured ones by 0.5 eV on average, and was about as often too wide as too narrow.", "r²SCAN+U can choose the wrong magnetic order, or give one to a crystal that really has none."], "caution": "Some of these results are doubtful; see the notes after them.", "values": {"refractive_index_at_long_wavelengths": 2.48, "electronic_permittivity": 6.13, "refractive_index_at_589_nm": 2.67, "refractive_index_at_589_nm_by_polarisation": {"at 9° from c": 2.23, "nearly perpendicular to the bc plane": 2.82, "along b": 2.9}, "birefringence_at_long_wavelengths": 0.528, "birefringence_at_589_nm": 0.674, "abbe_number": null, "onset_of_direct_absorption_at_1_per_μm_eV": 2.56, "onset_above_band_gap_eV": 0.45, "onset_of_direct_absorption_at_10_per_μm_eV": 3.22, "direct_absorption_at_589_nm_per_μm": 0, "efficiency_of_an_ideal_solar_cell_0.5_μm_thick_by_direct_absorption_percent": 12.4}, "structure": {"cell": {"a": 11.655, "b": 7.42, "c": 5.869, "beta": 104.79}, "sites": [["Fe", "4e", 0, 0.1897, 0.25], ["Au", "8f", 0.243, 0.1354, 0.7395], ["Sc", "4e", 0, 0.6251, 0.25], ["O", "8f", 0.0743, 0.1859, 0.585], ["O", "8f", 0.0869, 0.413, 0.1261], ["O", "8f", 0.1776, 0.1169, 0.2182]], "relaxed_in": "r²SCAN+U (U = 2.5 eV on Fe)", "starting_structure": "a calculated one from the Alexandria database"}, "ground_state": {"method": "r²SCAN+U", "program": "dft", "energy_above_hull_meV_per_atom": 133, "magnetic_order": "antiferromagnetic"}, "notes_on_the_results": {"notes": ["Every transition is moved up by 1.15 eV, which makes the least direct gap 2.11 eV, as in HSE06. That is also its band gap.", "The transition across r²SCAN+U's least direct gap, at the zone-boundary point k = (0, 0, 0.5), is forbidden or nearly so: its Kane energy 2|p|²/m is under 0.01 eV. The first transition at that point whose mean Kane energy is 1 eV or more lies 1.37 eV higher.", "Direct absorption that is under 1 per μm, but can still matter in a thick piece, begins at the least direct gap of 2.11 eV.", "Some polarisation reaches 1 per μm at 2.35 eV, and at 2.69 eV all of them do, a spread of 0.34 eV. The first polarisation lies along b and the last at 6° from c, 90° apart. In between, the strongest absorption falls back to 1.2 per μm, at 2.52 eV.", "Up to 9 eV, the mean ε₂, smoothed by 0.1 eV, has a peak of 7.5 at 4.7 eV.", "The mean index rises by 0.1867 from 656 to 486 nm, for an Abbe number of 8.9, which doesn't count, since the crystal absorbs at or near those wavelengths.", "Sunlight (AM1.5G) offers 12.2 mA/cm² above the band gap of 2.11 eV, of which a film 500 nm thick on a mirror, with no reflection at its front, absorbs 7.5. With only the radiative loss of a perfect absorber with that gap, a film's efficiency would be 12.4%. That is as uncertain as the absorption near the edge.", "The shift exceeds the gap that it corrects, so the strength of the absorption near the edge is uncertain. Where that absorption is strong, the index is uncertain too, even at long wavelengths. In a magnet one shift for all transitions is crude, and those within an ion's own shell, which colour many such crystals, are missing. If p, d or f levels of Au form a band edge, spin–orbit coupling mixes them, which can brighten a weak or forbidden transition, though not one that parity forbids, and can shrink the spread between polarisations."]}, "run_times": {"this_property": ["HSE06 single point with band energies (20 atoms, 36 k-points, bands at 4 k-points, spin-polarised): 65 s on 16 vCPUs (AMD EPYC).", "r²SCAN+U single point with independent-particle optics (20 atoms, 168 k-points, 84-point k-mesh for the optics, 177 bands, k·p interpolation between the k-points, spin-polarised): 2.0 min on 16 vCPUs (AMD EPYC).", "r²SCAN+U single point with independent-particle optics (20 atoms, 168 k-points, 1 k-point for the optics, 46 empty bands, spin-polarised): 1.7 min on 16 vCPUs (AMD EPYC).", "Together these used 75 vCPU-minutes."]}}